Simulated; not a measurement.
{"formula": "LaAgOS", "space_group": "P4/nmm", "property": "Raman spectrum", "method": {"name": "harmonic modes at Γ, from force constants, Born charges and Raman tensors by perturbation theory in r²SCAN, with Placzek's formula for a powder's areas at 532 nm and 300 K, off resonance", "program": "The DFT code, with our own scripts for the modes, their symmetries and their areas", "known_error": "In our tests on 40 insulators, half of 110 measured Raman lines were met within 1.4%, and nine in ten within 7%; the line of largest area was the one that is measured strongest in 8 of 10 crystals (whose spectra we took from memory), and no efficiency was set against a measured one."}, "notes": ["Strongest means of largest area. Widths aren't calculated, and a narrow line may stand taller.", "Only a few kinds of bond are examined in naming a mode's motion, so it may also stretch others.", "The remaining notes are on the crystal's structure and ground state.", "r²SCAN puts Cu's and Ag's filled d levels too high, so such a compound's gap is typically 0.6 to 1.1 eV too narrow, and can close."], "caution": "Some of these results are doubtful; see the notes after them.", "values": {"lines_allowed_by_symmetry": 8, "strongest_line_cm-1": 106, "strongest_line_percent_of_area": 27, "strongest_line_efficiency_1e-9_per_cm_per_sr": 540, "total_efficiency_1e-9_per_cm_per_sr": 2100, "lines": [{"frequency_cm-1": 55, "symmetry": "B1g", "area_percent_of_strongest": 62, "kinetic_energy_and_motion": "Ag 100%"}, {"frequency_cm-1": 106, "symmetry": "Eg", "area_percent_of_strongest": 100, "kinetic_energy_and_motion": "Ag 70%, S 16%"}, {"frequency_cm-1": 117, "symmetry": "Eg", "area_percent_of_strongest": "<1", "kinetic_energy_and_motion": "La 85%, Ag 15%"}, {"frequency_cm-1": 178, "symmetry": "Eg", "area_percent_of_strongest": 66, "kinetic_energy_and_motion": "S 84%"}, {"frequency_cm-1": 188, "symmetry": "A1g", "area_percent_of_strongest": 7, "kinetic_energy_and_motion": "La 93%"}, {"frequency_cm-1": 262, "symmetry": "A1g", "area_percent_of_strongest": 48, "kinetic_energy_and_motion": "S 93%"}, {"frequency_cm-1": 306, "symmetry": "B1g", "area_percent_of_strongest": 44, "kinetic_energy_and_motion": "O 100%; stretches La–O"}, {"frequency_cm-1": 432, "symmetry": "Eg", "area_percent_of_strongest": 49, "kinetic_energy_and_motion": "O 100%; stretches La–O"}], "optical_modes_by_where_symmetry_allows_them": {"Raman": "2A1g + 2B1g + 4Eg", "infrared": "3A2u + 3Eu"}, "mean_electronic_permittivity": 6.23}, "structure": {"origin_choice": 2, "cell": {"a": 4.069, "c": 9.1}, "sites": [["Ag", "2a", 0.75, 0.25, 0], ["La", "2c", 0.25, 0.25, 0.3646], ["O", "2b", 0.75, 0.25, 0.5], ["S", "2c", 0.25, 0.25, 0.8081]], "relaxed_in": "r²SCAN", "starting_structure": "a measured one from the Crystallography Open Database"}, "ground_state": {"method": "r²SCAN", "program": "dft", "energy_above_hull_meV_per_atom": 0, "magnetic_order": "none"}, "notes_on_the_results": {"notes": ["The line at 178 cm⁻¹ is 66% as strong as the strongest, so the calculation's error could make them change places.", "With a least direct gap of only 1.77 eV in r²SCAN, the Raman strengths are rough, and in our test a gap of 1.2 eV gave ZnO the wrong strongest line. They grow fast as a gap narrows, so any error in the gap shows in them, and a laser of 2.33 eV that is near the real gap, or above it, gives other strengths, by resonance.", "A separate calculation of its harmonic spectrum, by frozen waves, found no imaginary mode at its own wavevectors."]}, "run_times": {"this_property": ["r²SCAN DFPT Γ-point phonons, permittivity and Born charges with their ground state (8 atoms, 100 k-points, further k-points of its own for the field's response): 22 s on 16 vCPUs (AMD EPYC).", "r²SCAN DFPT Raman tensors and χ⁽²⁾ with their ground state (8 atoms, 108 k-points, 256-point k-mesh for the density and further k-points of its own for the field's response): 67 s on 16 vCPUs (AMD EPYC).", "Together these used 24 vCPU-minutes."]}}